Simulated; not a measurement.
{"formula": "Fr4HgBi2", "space_group": "R-3m", "property": "refractive index and optical absorption", "method": {"name": "r²SCAN+rVV10 by independent particles, moved to HSE06's gap, without excitons, local fields, phonons or spin–orbit coupling", "program": "dft", "known_error": "In our test on PbTe, whose gap spin–orbit coupling nearly closes, this method falsely made it a solar cell of 28% efficiency."}, "notes": ["If p, d or f levels of Hg and Bi form a band edge, spin–orbit coupling mixes them, which can brighten a weak or forbidden transition, though not one that parity forbids, and can shrink the spread between polarisations.", "The onsets share the error of HSE06's gap. In our tests on 56 compounds of Tl, Pb or Bi, HSE06 without spin–orbit coupling missed the measured gap by 0.5 eV on average, and was usually too wide.", "The remaining notes are on the crystal's structure and ground state.", "Nearly all the compounds of Fr from which the hull is built are copies of like elements' compounds, so a missing competing phase is likelier than usual.", "The ground state's two gaps alone don't show whether spin–orbit coupling has inverted the bands.", "Without spin–orbit coupling, the gap in r²SCAN+rVV10 of a compound of Pb, Bi or Po can be far wider than the real one, as it is in PbTe and Bi₂Te₃.", "With spin–orbit coupling a gap in r²SCAN+rVV10 is usually too narrow, unless the bands are inverted, so it needn't be nearer the real one than the gap without."], "caution": "Some of these results are doubtful; see the notes after them.", "structure": {"cell": {"a": 6.604, "c": 32.062}, "sites": [["Fr", "6c", 0, 0, 0.207], ["Fr", "6c", 0, 0, 0.3726], ["Hg", "3a", 0, 0, 0], ["Bi", "6c", 0, 0, 0.0857]], "relaxed_in": "r²SCAN+rVV10", "starting_structure": "a guess, made by putting other elements into another crystal's structure, with its cell estimated from like compounds, by learned potentials and a fit to DFT's volumes"}, "values": {"refractive_index_at_long_wavelengths": 2.65, "electronic_permittivity": 7.02, "refractive_index_at_589_nm": 3.61, "refractive_index_at_589_nm_by_polarisation": {"across c": 2.83, "along c": 4.81}, "birefringence_at_long_wavelengths": 0.583, "birefringence_at_589_nm": 1.98, "abbe_number": null, "onset_of_direct_absorption_at_1_per_μm_eV": 1.46, "onset_above_band_gap_eV": 0.84, "onset_of_direct_absorption_at_10_per_μm_eV": 1.95, "direct_absorption_at_589_nm_per_μm": 17, "efficiency_of_an_ideal_solar_cell_0.5_μm_thick_by_direct_absorption_percent": 9.8}, "ground_state": {"method": "r²SCAN+rVV10", "program": "dft", "energy_above_hull_meV_per_atom": 0, "magnetic_order": "none"}, "notes_on_the_results": {"notes": ["Spin–orbit coupling takes much of HSE06's least direct gap, so this spectrum, which lacks it, may be far from the real one.", "Every transition is moved up by 0.25 eV, which makes the least direct gap 0.88 eV, as in HSE06. The band gap in HSE06 is 0.61 eV, and without phonons nothing is absorbed between the two.", "The transition across r²SCAN+rVV10's least direct gap, at Γ, is forbidden or nearly so: its Kane energy 2|p|²/m is under 0.01 eV. The first transition at that point whose mean Kane energy is 1 eV or more lies 0.56 eV higher.", "Direct absorption that is under 1 per μm, but can still matter in a thick piece, begins at the least direct gap of 0.88 eV.", "Some polarisation reaches 1 per μm at 1.44 eV, and at 1.67 eV all of them do, a spread of 0.23 eV. By axis, it is first reached at 1.44 eV across c and 1.67 eV along c.", "Up to 8 eV, the mean ε₂, smoothed by 0.1 eV, has peaks of 12 at 2.5 eV, 10 at 3.2 eV and 3.3 at 6.4 eV.", "Light of 589 nm lies above the direct gap, so the index there is the real part of a complex one, which we haven't tested and which can change fast with the wavelength. The mean index doesn't rise from 656 nm to 486, where it is 3.39 and 3.04, so it has no Abbe number.", "Sunlight (AM1.5G) offers 61.8 mA/cm² above the band gap of 0.61 eV, of which a film 500 nm thick on a mirror, with no reflection at its front, absorbs 32.7 by direct transitions. With only the radiative loss of a perfect absorber with that gap, a film's efficiency would be 9.8%.", "Spin–orbit coupling, which is left out, narrows the least direct gap by 0.52 eV, and may move the onsets by as much. A solar cell's efficiency could be far from this one.", "Spin–orbit coupling may invert these bands, which would make this spectrum's edge false."]}, "run_times": {"this_property": ["HSE06 single point (7 atoms, 32 k-points): 26 s on 16 vCPUs (Intel Xeon).", "r²SCAN+rVV10 single point with independent-particle optics, 2 runs (7 atoms, 108 k-points): 31 s (1 k-point for the optics, 16 empty bands) and 7.7 min (65 empty bands, k·p interpolation between the k-points) on 4 vCPUs (AMD EPYC).", "Together these used 40 vCPU-minutes."]}}